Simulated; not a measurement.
{"formula": "Y2Ge2O7", "space_group": "P4_32_12", "property": "surface energy and band edges", "of": {"face": "(1 0 0)", "termination": "O (out of YGeO2), with half a plane of O at 0.16 Å, half a plane of O at 0.97 Å, YGeO (out of YGeO2) at 1.30 Å and Y at 1.46 Å beneath it as cut"}, "method": {"name": "r²SCAN on a slab, with HSE06 for the band edges that are marked so", "program": "dft", "known_error": "In our tests on ten faces, ionisation energies were on average 0.4 eV off in HSE06 and 0.8 in r²SCAN, and up to 1.1 and 1.7 too low (MgO), and seven faces' affinities 0.3 and 0.4 eV off on average, and up to 0.9 and 1.2; the surface energy is untested."}, "notes": ["Those differ slightly, which adds to the error of any difference between the runs, and can by itself fail a check.", "The band edges are the crystal's own, and leave out the face's states in the gap.", "The cut isn't flat, but goes round some atoms.", "The cut breaks 16.6 Y–O (2.22 to 2.56 Å) bonds per nm², for the two new faces together.", "The slab is bare and stoichiometric. A learned potential (PET-OMat) chose its cut and starting positions, from which r²SCAN relaxed it, with its middle held. A reconstruction may have been missed.", "The remaining notes are on the crystal's structure and ground state.", "A real form can lie above another if it is made at high pressure or temperature. DFT can also misrank two forms, as r²SCAN puts rutile above anatase, and hcp Co above bcc.", "The gap in r²SCAN is typically 20 to 30% too narrow, by our tests."], "caution": "Some of these results are doubtful; see the notes after them.", "structure": {"cell": {"a": 6.814, "c": 12.411}, "sites": [["Y", "8b", 0.1243, 0.3527, 0.385], ["Ge", "8b", 0.0993, 0.1527, 0.8696], ["O", "4a", 0.196, 0.196, 0], ["O", "8b", 0.0313, 0.077, 0.6264], ["O", "8b", 0.0627, 0.6619, 0.3214], ["O", "8b", 0.143, 0.3151, 0.205]], "relaxed_in": "r²SCAN", "starting_structure": "a measured one from the Crystallography Open Database", "slab": {"atoms": 132, "thickness_A": 20.4, "surface_cell": {"a": 6.81, "b": 12.41, "gamma": 90.0}}}, "values": {"surface_energy_J_per_m2": 1.44, "ionisation_energy_eV": 7.94, "electron_affinity_eV": 3.24, "ionisation_energy_hse06_eV": 8.75, "electron_affinity_hse06_eV": 2.92, "gap_at_face_eV": 3.45, "filled_surface_states_above_valence_top_eV": 1.25, "tensile_surface_stress_averaged_over_directions_N_per_m": 2.5, "outer_atoms_move_out_from_slab_middle_A": {"O": 0.07}}, "ground_state": {"method": "r²SCAN", "program": "dft", "energy_above_hull_meV_per_atom": 8, "magnetic_order": "none"}, "notes_on_the_results": {"notes": ["Relaxing forms new Ge–O bonds of 1.90 Å.", "It moves O atoms by up to 1.6 Å, so the values are of a face that has rearranged, and may no longer end as it was cut.", "The remaining notes are on the crystal's structure and ground state.", "The crystal lies 8 meV per atom above another structure of this formula, one from the Materials Project in space group Fd-3m."]}, "run_times": {"this_property": ["The learned potential PET-OMat, first guess at the structure, which DFT may not use (44 atoms): 8 s on 4 vCPUs (Intel Xeon).", "The learned potential PET-OMat, screening and relaxations of candidate slabs, 4 runs: from 2.9 min (at most 128 atoms, 1 face) to 11 min (at most 200 atoms, 9 faces) on 16 vCPUs (Intel Xeon), summing to 22 min.", "r²SCAN relaxation in a fixed cell, 5 runs (cell with vacuum): from 21 s (44 atoms, 9 k-points, 6 steps) to 3.8 min (132 atoms, 6 k-points, 8 steps) on 16 vCPUs, summing to 8.8 min.", "r²SCAN single point, 6 runs (cell with vacuum): from 14 s (44 atoms, 9 k-points) to 59 s (132 atoms, 6 k-points) on 16 vCPUs (AMD EPYC), summing to 3.1 min.", "r²SCAN single point, 4 runs (44 atoms): from 17 s (18 k-points) to 35 s (30 k-points) on 4 vCPUs (AMD EPYC), summing to 1.8 min.", "r²SCAN single point with band energies, 2 runs (cell with vacuum): 81 s (88 atoms, 9 k-points, bands at 16 k-points) and 2.9 min (132 atoms, 6 k-points, bands at 14 k-points) on 16 vCPUs (AMD EPYC).", "r²SCAN single point with band energies, 2 runs (44 atoms, bands at 1 k-point): 14 s (8 k-points) and 22 s (18 k-points) on 4 vCPUs (AMD EPYC).", "HSE06 single point (44 atoms, 8 k-points): 29 s on 16 vCPUs (AMD EPYC).", "HSE06 single point, 2 runs (cell with vacuum): 8.1 min (44 atoms, 4 k-points) and 20 min (88 atoms, 2 k-points) on 16 vCPUs (AMD EPYC).", "Together these used 18 vCPU-hours.", "These runs were for 3 cuts of its faces together."]}}